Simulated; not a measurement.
{"series": "Loss of PEt3 from MCl(PEt3) as a neutral molecule, in the gas", "what_changes": "the central atom, M", "about": "These values are gathered from the members' own records, and the series may have further members that aren't given here. A pair of members is compared in the methods that have both. The methods disagree on it if two put it in opposite orders, each by more than any stated margin, and it's otherwise too close to tell if one is within that margin. Signs are counted likewise. A percentage is null where the mean size is within the margin. Agreement between methods doesn't show that they're right.", "quantities": [{"quantity": "the reaction's enthalpy at 298 K, in kJ/mol", "methods_and_checks": ["Single points, in Gaussian bases, on PBE0-D3(BJ) structures, with shared vibrational and spin–orbit terms. CCSD(T) is in a triple-zeta basis, with MP2's correction to quadruple zeta. A member may never have been made. The check that follows covers only the members that are marked as within it. On 25 measured binding enthalpies of neutral ligands (mostly CO on transition metals, and amines and ethers on group 13), ωB97M-V is off by a mean of 13 kJ/mol (12%), and misses the marks that were set beforehand."], "members": [{"member": "CuCl(PEt3)", "note": "It's within the check. ωB97M-V's reaction energy is 29 kJ/mol below CCSD(T)'s 252 (both electronic), so the main value is unsure.", "ωB97M-V": 216.9, "PBE0-D3(BJ)": 232.7, "r²SCAN-D4": 258.8, "ωB97M(2)": 250.7, "CCSD(T)": 245.8}, {"member": "AgCl(PEt3)", "ωB97M-V": 179.3, "PBE0-D3(BJ)": 196.9, "r²SCAN-D4": 208.6, "ωB97M(2)": 195.1, "CCSD(T)": 195.7}, {"member": "AuCl(PEt3)", "note": "It's within the check.", "ωB97M-V": 291.6, "PBE0-D3(BJ)": 311.4, "r²SCAN-D4": 325.2, "ωB97M(2)": 309.8, "CCSD(T)": 305.2}], "agreement": {"margin": 4.0, "all methods": {"on_each_member's_sign": {"agree": 3, "disagree": 0}, "on_each_pair's_order": {"agree": 3, "disagree": 0}}, "PBE0-D3(BJ) against ωB97M-V": {"on_each_member's_sign": {"agree": 3, "disagree": 0}, "on_each_pair's_order": {"agree": 3, "disagree": 0}, "mean_difference": 17.7, "mean_absolute_difference_as_percent_of_the_mean_size": 7.7, "mean_absolute_difference_in_changes_between_members_as_percent_of_their_mean_size": 3.6}, "r²SCAN-D4 against ωB97M-V": {"on_each_member's_sign": {"agree": 3, "disagree": 0}, "on_each_pair's_order": {"agree": 3, "disagree": 0}, "mean_difference": 34.9, "mean_absolute_difference_as_percent_of_the_mean_size": 15.2, "mean_absolute_difference_in_changes_between_members_as_percent_of_their_mean_size": 11.2}, "ωB97M(2) against ωB97M-V": {"on_each_member's_sign": {"agree": 3, "disagree": 0}, "on_each_pair's_order": {"agree": 3, "disagree": 0}, "mean_difference": 22.6, "mean_absolute_difference_as_percent_of_the_mean_size": 9.9, "mean_absolute_difference_in_changes_between_members_as_percent_of_their_mean_size": 16.0}, "CCSD(T) against ωB97M-V": {"on_each_member's_sign": {"agree": 3, "disagree": 0}, "on_each_pair's_order": {"agree": 3, "disagree": 0}, "mean_difference": 19.6, "mean_absolute_difference_as_percent_of_the_mean_size": 8.6, "mean_absolute_difference_in_changes_between_members_as_percent_of_their_mean_size": 13.6}}}, {"quantity": "the length of the bond that breaks, in Å", "methods_and_checks": ["Relaxed in PBE0-D3(BJ), in the DFT code. On 33 measured gas-phase bond lengths, PBE0-D3(BJ) is off by a mean of 0.009 Å (0.5%), and passes the marks that were set beforehand."], "members": [{"member": "CuCl(PEt3)", "PBE0-D3(BJ)": 2.146}, {"member": "AgCl(PEt3)", "PBE0-D3(BJ)": 2.324}, {"member": "AuCl(PEt3)", "PBE0-D3(BJ)": 2.227}]}]}